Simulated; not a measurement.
{"formula": "ScPd14Au", "space_group": "P4/mmm", "property": "plasma frequency and Fermi velocity", "method": {"name": "r²SCAN", "program": "The DFT code and BoltzTraP2 26.3.1", "known_error": "In our tests on 28 metals, its plasma frequencies missed the measured ones by 13% in the median and were mostly too high, most of all in the magnets Fe and FeSn, at 1.7 and 2.6 times the measured."}, "notes": ["BoltzTraP2 interpolated the bands from 10115 irreducible k-points. The sums over the Fermi surface are at 300 K, without spin–orbit coupling. The plasma frequency is Drude's, unscreened. All electrons are taken to have one mean free path λ, which isn't calculated. Correlations that make electrons heavier are left out."], "structure": {"cell": {"a": 5.557, "c": 7.905}, "sites": [["Sc", "1a", 0, 0, 0], ["Pd", "1b", 0, 0, 0.5], ["Pd", "1d", 0.5, 0.5, 0.5], ["Pd", "2e", 0, 0.5, 0.5], ["Pd", "2f", 0, 0.5, 0], ["Pd", "8r", 0.2483, 0.2483, 0.2509], ["Au", "1c", 0.5, 0.5, 0]], "relaxed_in": "r²SCAN", "starting_structure": "a calculated one from the Alexandria database"}, "values": {"plasma_frequency_eV": 4.59, "rms_fermi_velocity_1e5_m_per_s": 3.15, "resistivity_times_mean_free_path_1e-16_ohm_m2": 9.09, "lowest_plasma_frequency_eV": 4.09, "highest_plasma_frequency_eV": 4.82, "resistivity_times_mean_free_path_along_best_axis_1e-16_ohm_m2": 8.47, "resistivity_times_mean_free_path_along_worst_axis_1e-16_ohm_m2": 10.6}, "ground_state": {"method": "r²SCAN", "program": "dft", "energy_above_hull_meV_per_atom": 8, "magnetic_order": "none"}, "notes_on_the_results": {"notes": ["The plasma frequency is 4.82 eV in the ab plane and 4.09 along c, with a root mean square of 4.59. On their own k-mesh, these sums have 1.24 states per eV and atom at the Fermi level.", "The resistivity times λ is 8.47 × 10⁻¹⁶ Ω m² in the ab plane and 10.6 along c, with a harmonic mean of 9.09."]}, "run_times": {"this_property": ["r²SCAN single point with band energies, 41 runs (16 atoms, 245 k-points): from 7 s (bands at 40 k-points) to 87 s (bands at 320 k-points) on 16 vCPUs, summing to 23 min.", "BoltzTraP2, band interpolation and Boltzmann transport, 5 runs (16 atoms, 20 bands): from 6 s (40 irreducible k-points) to 26 s (1,404 irreducible k-points) on 4 vCPUs (AMD EPYC), summing to 67 s.", "BoltzTraP2, band interpolation and Boltzmann transport, 2 runs (16 atoms, 20 bands): 71 s (3,672 irreducible k-points) and 9.6 min (10,115 irreducible k-points) on 32 vCPUs (AMD EPYC).", "Together these used 12 vCPU-hours."]}}